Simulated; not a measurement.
{"formula": "Ta2Rh2InSb", "space_group": "I-42d", "property": "Mössbauer parameters", "of": {"nucleus": "121Sb"}, "method": {"name": "r²SCAN", "program": "dft", "known_error": "In our tests its isomer shifts missed 16 measured ones by 0.5 mm/s on average, and its quadrupole couplings missed 83 measured ones of various elements, three of them Sb's, by 10% in the median."}, "notes": ["The parameters are for atoms at rest. Velocities are for the γ ray of 37.13 keV. The coupling is eQVzz, for the ground level's tabulated quadrupole moment Q of −543 mb (Stone, IAEA, INDC(NDS)-0833, 2021).", "The isomer shift is against InSb, from the density at the nucleus by a straight line that is fitted to the measured shifts of 16 sites. In our tests that line put InSb itself at +0.47 mm/s, and not at zero. How well it ranks similar crystals hasn't been tested.", "Spin–orbit coupling is left out, which can move the gradients at and beside Ta, In and Sb. In our tests it moved some heavy elements' by next to nothing, and Bi's in Bi₂Se₃ by over half.", "The remaining notes are on the crystal's structure and ground state.", "In an intermetallic compound, boride, carbide or silicide of a transition metal, the gap in r²SCAN can be too wide as well as too narrow."], "structure": {"cell": {"a": 6.15, "c": 12.325}, "sites": [["Ta", "8c", 0, 0, 0.2463], ["Rh", "8d", 0.2592, 0.25, 0.125], ["In", "4a", 0, 0, 0], ["Sb", "4b", 0, 0, 0.5]], "relaxed_in": "r²SCAN", "starting_structure": "a calculated one from the Open Quantum Materials Database"}, "values": {"sites": {"Sb": {"isomer_shift_mm_per_s": 2.93, "quadrupole_coupling_mm_per_s": -0.56, "Vzz_1e21_V_per_m2": 1.28, "asymmetry": 0, "Vzz_axis": "along c"}}}, "ground_state": {"method": "r²SCAN", "program": "dft", "energy_above_hull_meV_per_atom": 19, "magnetic_order": "none"}, "notes_on_the_results": {"notes": ["By Löwdin's projections, Sb's valence shell holds 1.48 s and 3.57 p electrons, of which the p orbital along the axis of Vzz holds 1.19 electrons, and the two across it 1.19 each on average. These counts move charge from anions to cations, so they compare only between sites with like neighbours, and to about 0.03 electron. In our tests an imbalance of under 0.2 electron followed the gradient poorly. In a few test crystals an s electron was worth about −19 mm/s of shift, and a p electron +1."]}, "run_times": {"this_property": ["r²SCAN single point with electric field gradients (12 atoms, 200 k-points): 26 s on 4 vCPUs (AMD EPYC).", "r²SCAN single point (12 atoms, 200 k-points): 31 s on 4 vCPUs (AMD EPYC).", "Together these used 3.8 vCPU-minutes."]}}